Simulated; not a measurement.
{"formula": "La3CBi", "space_group": "Pnma", "property": "surface energy and work function", "of": {"face": "(1 0 1)", "termination": "La, with Bi at 0.55 Å beneath it as cut"}, "method": {"name": "r²SCAN+rVV10 on a slab", "program": "dft", "known_error": "In our r²SCAN tests, work functions were 0.2 eV too low on average and up to 0.7 (37 faces of 16 crystals), and five elements' mean surface energies within 21% of measurement; compounds' are untested."}, "notes": ["The surface stress is rough: in our test on one face of a metal, it went from 0.8 to 1.9 N/m with the mesh and the thickness.", "The cut parts a slightly buckled plane of atoms, and a face that ends in the whole plane can have very different values.", "The cut breaks 16.1 La–Bi (3.37 to 3.58 Å) and 5.4 La–La (3.77 Å) bonds per nm², for the two new faces together.", "The slab is bare and stoichiometric. A learned potential (PET-OMat) chose its cut and starting positions, from which r²SCAN+rVV10 relaxed it. A reconstruction may have been missed, and no other thickness was tried.", "The values leave out spin–orbit coupling."], "structure": {"cell": {"a": 8.692, "b": 4.23, "c": 15.323}, "sites": [["La", "4c", 0.0238, 0.25, 0.0986], ["La", "4c", 0.1797, 0.25, 0.5034], ["La", "4c", 0.2876, 0.25, 0.7997], ["C", "4c", 0.1515, 0.25, 0.94], ["Bi", "4c", 0.4154, 0.25, 0.17]], "relaxed_in": "r²SCAN+rVV10", "starting_structure": "a guess, made by putting other elements into another crystal's structure, and relaxing or resizing it with learned potentials", "slab": {"atoms": 40, "thickness_A": 15.1, "surface_cell": {"a": 4.23, "b": 17.62, "gamma": 90.0}}}, "values": {"surface_energy_J_per_m2": 0.93, "work_function_eV": 2.94, "tensile_surface_stress_averaged_over_directions_N_per_m": 1.1, "outer_atoms_move_out_from_slab_middle_A": {"La": -0.06}}, "ground_state": {"method": "r²SCAN+rVV10", "program": "dft", "energy_above_hull_meV_per_atom": 0, "magnetic_order": "none"}, "run_times": {"this_property": ["The learned potential PET-OMat, first guess at the structure, which DFT may not use (20 atoms): 10 s on 4 vCPUs (AMD EPYC).", "The learned potential PET-OMat, screening and relaxations of candidate slabs, 4 runs (at most 112 atoms): from 31 s (1 face) to 3.7 min (14 faces) on 16 vCPUs (Intel Xeon), summing to 6.4 min.", "r²SCAN+rVV10 relaxation in a fixed cell, 3 runs (cell with vacuum): from 36 s (20 atoms, 45 k-points, 5 steps) to 4.2 min (40 atoms, 27 k-points, 6 steps) on 16 vCPUs, summing to 7.5 min.", "r²SCAN+rVV10 single point, 6 runs: from 30 s (20 atoms, 455 k-points) to 5.0 min (40 atoms, 52 k-points, cell with vacuum) on 16 vCPUs, summing to 9.5 min.", "Together these used 6.3 vCPU-hours.", "These runs were for 3 cuts of its faces together."]}}